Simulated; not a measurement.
{"formula": "Na3NpO4(O2)", "space_group": "P2_1/c", "property": "electric field gradients and quadrupole couplings", "method": {"name": "r²SCAN", "program": "dft", "known_error": "In our tests on 74 crystals, 83 quadrupole couplings of various elements lay typically 10% from the measured ones, and within 25% four times in five, though small ones can be far off."}, "notes": ["The gradients are for atoms at rest. Vzz is the tensor's principal value of largest size. A coupling is the size of eQVzz/h, for the isotope's tabulated quadrupole moment Q (Stone, IAEA, INDC(NDS)-0833, 2021). A site's number counts its element's sites in the structure's order. The gradients are calculated with harder PAW data than usual, which can change the gradients at elements other than Np by about a tenth.", "Spin–orbit coupling is left out, which can move the gradients at and beside Np. In our tests it moved some heavy elements' by next to nothing, and Bi's in Bi₂Se₃ by over half.", "The remaining notes are on the crystal's structure and ground state.", "Where empty 5f levels set the gap, that in r²SCAN can be far narrower than a hybrid functional's, and we haven't tested it against measurement.", "With spin–orbit coupling a gap in r²SCAN is usually too narrow, so it needn't be nearer the real one than the gap without."], "caution": "Some of these results are doubtful; see the notes after them.", "values": {"sites": {"Na1": {"Vzz_1e21_V_per_m2": 1.49, "asymmetry": 0.66, "isotope": "23Na", "quadrupole_coupling_size_MHz": 3.75, "highest_NQR_line_MHz": 2.01}, "Na2": {"Vzz_1e21_V_per_m2": 1.22, "asymmetry": 0.44, "isotope": "23Na", "quadrupole_coupling_size_MHz": 3.08, "highest_NQR_line_MHz": 1.59}, "Np": {"Vzz_1e21_V_per_m2": 66.1, "asymmetry": 0.98}, "O1": {"Vzz_1e21_V_per_m2": 28.7, "asymmetry": 0.1, "isotope": "17O", "quadrupole_coupling_size_MHz": 17.8, "highest_NQR_line_MHz": 5.33}, "O2": {"Vzz_1e21_V_per_m2": 3.31, "asymmetry": 0.95, "isotope": "17O", "quadrupole_coupling_size_MHz": 2.05, "highest_NQR_line_MHz": 0.547}, "O3": {"Vzz_1e21_V_per_m2": 3.67, "asymmetry": 0.95, "isotope": "17O", "quadrupole_coupling_size_MHz": 2.27, "highest_NQR_line_MHz": 0.606}}}, "structure": {"cell": {"a": 5.318, "b": 6.102, "c": 9.937, "beta": 122.03}, "sites": [["Na", "2a", 0, 0, 0], ["Na", "4e", 0.2456, 0.0512, 0.7676], ["Np", "2d", 0.5, 0, 0.5], ["O", "4e", 0.1015, 0.5929, 0.0205], ["O", "4e", 0.2332, 0.0488, 0.2755], ["O", "4e", 0.4587, 0.2029, 0.0341]], "relaxed_in": "r²SCAN", "starting_structure": "a calculated one from the Alexandria database"}, "ground_state": {"method": "r²SCAN", "program": "dft", "energy_above_hull_meV_per_atom": 81, "magnetic_order": "none"}, "notes_on_the_results": {"notes": ["Where the asymmetry is near 1, Vzz's sign and axis say little."]}, "run_times": {"this_property": ["r²SCAN single point with electric field gradients (20 atoms, 140 k-points, 800 eV cutoff): 36 s on 16 vCPUs (Intel Xeon)."]}}